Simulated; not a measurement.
{"formula": "Ca3GaN3", "space_group": "P2_1/c", "property": "Bader charges", "method": {"name": "r²SCAN, with Bader's analysis of the density", "program": "our DFT code", "known_error": "In our tests on over 100 crystals, our DFT code's and VASP's mean charges of an element differed by 0.01 e in the median, and by about 0.3 e at most, in perchlorates, where our DFT code's match a calculation with all the electrons."}, "notes": ["Sites are numbered by element in the order of the structure's list, and are given only where an element's atoms differ by 0.05 e or more.", "A Bader charge is not an oxidation state: in a salt it's usually smaller, and in an alloy it also counts how the atoms share the space.", "Our own script averages the atoms' charges, and gives any maximum of the density on a bond between two like atoms of a non-metal or metalloid to those atoms.", "The remaining notes are on the crystal's structure and ground state.", "The gap in r²SCAN is typically 20 to 30% too narrow, by our tests."], "caution": "The crystal's structure or ground state is in some doubt; see the notes after the results.", "structure": {"cell": {"a": 6.94, "b": 6.09, "c": 9.843, "beta": 93.51}, "sites": [["Ca", "4e", 0.0846, 0.1511, 0.149], ["Ca", "4e", 0.3482, 0.7281, 0.8044], ["Ca", "4e", 0.3803, 0.2192, 0.9267], ["Ga", "4e", 0.1639, 0.5987, 0.0594], ["N", "4e", 0.1031, 0.0334, 0.3754], ["N", "4e", 0.2639, 0.6096, 0.5249], ["N", "4e", 0.3543, 0.0711, 0.6695]], "relaxed_in": "r²SCAN", "starting_structure": "a guess, made by putting other elements into another crystal's structure, and relaxing or resizing it with learned potentials"}, "values": {"mean_charges_e": {"Ca": 1.43, "Ga": 1.39, "N": -1.89}, "charges_of_unlike_sites_e": {"N1": -1.85, "N2": -1.91, "N3": -1.92}, "mean_basin_volumes_Å3": {"Ca": 12.8, "Ga": 10.2, "N": 18.4}}, "ground_state": {"method": "r²SCAN", "program": "our DFT code", "energy_above_hull_meV_per_atom": 16, "magnetic_order": "none"}, "notes_on_the_results": {"notes": ["The remaining notes are on the crystal's structure and ground state.", "The crystal lies 16 meV per atom above another structure of this formula, one from the Materials Project in space group P6_3/m."]}, "run_times": {"this_property": ["Our DFT code, r²SCAN single point with Bader charges (28 atoms, 90 k-points): 18 s on 16 vCPUs (Intel Xeon)."]}}